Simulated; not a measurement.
{"formula": "KAuF6", "space_group": "R-3m", "property": "infrared spectrum", "method": {"name": "r²SCAN, from the harmonic vibrations at Γ and the Born charges", "program": "dft", "known_error": "In our tests of r²SCAN on 200 measured infrared and Raman lines of 41 crystals, half of the frequencies were within 1.6% and nine in ten within 7%, soft ones worst, but no intensity was compared with a measurement."}, "notes": ["By symmetry, the optical modes are 2A1g + 3Eg, seen in Raman spectra alone; 3A2u + 4Eu, seen in infrared spectra alone; and A1u + A2g, seen in neither.", "Only a few kinds of bond are examined in naming a mode's motion, so it may also stretch others.", "The lines are at their harmonic, transverse frequencies, and a negative one is imaginary. Stability away from Γ wasn't calculated. Intensities are areas, averaged over directions and for a mole of the formula as it's written. A relative one has the largest as 100, and is null where symmetry forbids the line. Brackets give the direction of the field that is absorbed. Only the main shares of the kinetic energy are given.", "The values leave out spin–orbit coupling.", "The remaining notes are on the crystal's structure and ground state.", "A real form can lie above another if it is made at high pressure or temperature. DFT can also misrank two forms, as r²SCAN puts rutile above anatase, and hcp Co above bcc.", "In our tests on compounds of Rh, Ir, Pd, Pt or Au with oxygen or a halogen, the gap in r²SCAN was typically 30 to 50% narrower than HSE06's, which may itself be too wide."], "caution": "Some of these results are doubtful; see the notes after them.", "structure": {"cell": {"a": 7.596, "c": 7.254}, "sites": [["K", "3a", 0, 0, 0], ["Au", "3b", 0, 0, 0.5], ["F", "18h", 0.1157, 0.8843, 0.659]], "relaxed_in": "r²SCAN", "starting_structure": "a measured one from the Crystallography Open Database"}, "values": {"infrared_active_lines": 7, "strongest_line_cm-1": null, "as_calculated_for_the_unstable_structure": {"strongest_line_cm-1": 625, "its_intensity_km_per_mol": 482, "total_intensity_km_per_mol": 955, "highest_polar_longitudinal_frequency_cm-1": 661, "lines": [{"frequency_cm-1": -49, "symmetry": "A2g", "relative_intensity": null, "raman_active": false, "kinetic_energy": "F 100%", "motion": "turns AuF₆ groups"}, {"frequency_cm-1": 88, "symmetry": "Eu (⊥ c)", "relative_intensity": 19, "raman_active": false, "kinetic_energy": "K 88%"}, {"frequency_cm-1": 89, "symmetry": "Eg", "relative_intensity": null, "raman_active": true, "kinetic_energy": "F 100%", "motion": "turns AuF₆ groups"}, {"frequency_cm-1": 126, "symmetry": "A2u (∥ c)", "relative_intensity": 12, "raman_active": false, "kinetic_energy": "K 89%"}, {"frequency_cm-1": 213, "symmetry": "A1g", "relative_intensity": null, "raman_active": true, "kinetic_energy": "F 100%", "motion": "bends AuF₆ groups"}, {"frequency_cm-1": 217, "symmetry": "Eg", "relative_intensity": null, "raman_active": true, "kinetic_energy": "F 100%", "motion": "bends AuF₆ groups"}, {"frequency_cm-1": 242, "symmetry": "A1u", "relative_intensity": null, "raman_active": false, "kinetic_energy": "F 100%", "motion": "bends AuF₆ groups"}, {"frequency_cm-1": 247, "symmetry": "Eu (⊥ c)", "relative_intensity": 1, "raman_active": false, "kinetic_energy": "F 97%", "motion": "bends AuF₆ groups"}, {"frequency_cm-1": 260, "symmetry": "Eu (⊥ c)", "relative_intensity": 4, "raman_active": false, "kinetic_energy": "F 84%, Au 16%", "motion": "bends AuF₆ groups"}, {"frequency_cm-1": 288, "symmetry": "A2u (∥ c)", "relative_intensity": 2, "raman_active": false, "kinetic_energy": "F 83%, Au 17%", "motion": "bends AuF₆ groups"}, {"frequency_cm-1": 594, "symmetry": "Eg", "relative_intensity": null, "raman_active": true, "kinetic_energy": "F 100%", "motion": "stretches Au–F antisymmetrically"}, {"frequency_cm-1": 601, "symmetry": "A1g", "relative_intensity": null, "raman_active": true, "kinetic_energy": "F 100%", "motion": "stretches Au–F symmetrically"}, {"frequency_cm-1": 623, "symmetry": "A2u (∥ c)", "relative_intensity": 59, "raman_active": false, "kinetic_energy": "F 80%, Au 20%", "motion": "stretches Au–F antisymmetrically"}, {"frequency_cm-1": 625, "symmetry": "Eu (⊥ c)", "relative_intensity": 100, "raman_active": false, "kinetic_energy": "F 82%, Au 18%", "motion": "stretches Au–F antisymmetrically"}]}}, "ground_state": {"method": "r²SCAN", "program": "dft", "energy_above_hull_meV_per_atom": 6, "magnetic_order": "none"}, "notes_on_the_results": {"notes": ["No line or strength counts as a value, since the structure is unstable.", "The Born charges, as means over directions and each element's atoms, are 1.33 for K, 2.86 for Au and −0.70 for F. A line's dipole needn't follow from the mean Born charges, since their principal values run from −1.44 to −0.31 for F.", "An imaginary frequency means that in r²SCAN the crystal would distort along that vibration. Moving the atoms along the vibration at 49i cm⁻¹ would lower the space group to R-3.", "The remaining notes are on the crystal's structure and ground state.", "The crystal lies 6 meV per atom above another structure of this formula, one from our own calculations in space group R-3."]}, "run_times": {"this_property": ["r²SCAN DFPT Γ-point phonons, permittivity and Born charges with their ground state (8 atoms, 128 k-points, further k-points of its own for the field's response): 19 s on 16 vCPUs (Intel Xeon)."]}}